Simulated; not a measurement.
{"formula": "MgGaAl", "space_group": "F-43m", "property": "Bader charges", "method": {"name": "r²SCAN, with Bader's analysis of the density", "program": "our DFT code", "known_error": "In our tests on over 100 crystals, our DFT code's and VASP's mean charges of an element differed by 0.01 e in the median, and by about 0.3 e at most, in perchlorates, where our DFT code's match a calculation with all the electrons."}, "notes": ["A Bader charge is not an oxidation state: in a salt it's usually smaller, and in an alloy it also counts how the atoms share the space.", "Our own script averages the atoms' charges, and gives any maximum of the density on a bond between two like atoms of a non-metal or metalloid to those atoms.", "Electrons between the atoms, as in an electride, count as an atom's unless the density has a maximum there."], "caution": "The crystal's structure or ground state is in some doubt; see the notes after the results.", "structure": {"cell": {"a": 6.192}, "sites": [["Mg", "4a", 0, 0, 0], ["Ga", "4c", 0.25, 0.25, 0.25], ["Al", "4b", 0.5, 0.5, 0.5]], "relaxed_in": "r²SCAN", "starting_structure": "a calculated one from the Alexandria database"}, "values": {"mean_charges_e": {"Mg": 1.57, "Ga": -2.5, "Al": 0.93}, "mean_basin_volumes_Å3": {"Mg": 6.7, "Ga": 36.5, "Al": 16.2}}, "ground_state": {"method": "r²SCAN", "program": "our DFT code", "energy_above_hull_meV_per_atom": 15, "magnetic_order": "none"}, "notes_on_the_results": {"notes": ["The remaining notes are on the crystal's structure and ground state.", "The crystal lies 15 meV per atom above another structure of this formula, one from Alexandria in space group Pnma."]}, "run_times": {"this_property": ["Our DFT code, r²SCAN single point with Bader charges (3 atoms, 15×15×15 k-mesh): 9 s on 4 vCPUs (Intel Xeon)."]}}